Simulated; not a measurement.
{"formula": "KTaH2Cl8", "space_group": "P-1", "property": "refractive index and optical absorption", "method": {"name": "r²SCAN+rVV10 by independent particles, moved to HSE06's gap, without excitons, local fields, phonons or spin–orbit coupling", "program": "dft", "known_error": "In our tests on 54 crystals with direct gaps over 1.2 eV, it missed the refractive index measured below the gap by 3% on average, while Abbe numbers were about a quarter too high, and absorption near the edge was often only half the measured."}, "notes": ["Local fields would lower the index and the absorption most for light polarised perpendicular to its layers. In our tests on four layered semiconductors, that index less the one within the layers was 0.2 to 0.6 too high, so a large birefringence may be half the real one, and a small one many times too small or of the wrong sign.", "The onsets share the error of HSE06's gap. We have no test on such crystals, and in our tests on other compounds of early transition metals HSE06 was usually wider than the measured gap, mostly an edge of absorption, by 0.4 to 1.0 eV.", "Coordinates of k are in the reciprocal axes of the conventional cell.", "The remaining notes are on the crystal's structure and ground state.", "The gap of a halide in r²SCAN+rVV10 is typically 25 to 35% too narrow, by our tests."], "caution": "Some of these results are doubtful; see the notes after them.", "values": {"refractive_index_at_long_wavelengths": 1.81, "electronic_permittivity": 3.27, "refractive_index_at_589_nm": 1.87, "refractive_index_at_589_nm_by_polarisation": {"at 33° from c": 1.84, "at 31° from a": 1.85, "at 59° from b": 1.9}, "birefringence_at_long_wavelengths": 0.058, "birefringence_at_589_nm": 0.061, "abbe_number": 18, "onset_of_direct_absorption_at_1_per_μm_eV": 4.15, "onset_above_band_gap_eV": 0.09, "onset_of_direct_absorption_at_10_per_μm_eV": 4.26, "direct_absorption_at_589_nm_per_μm": 0, "efficiency_of_an_ideal_solar_cell_0.5_μm_thick_by_direct_absorption_percent": 0.0}, "structure": {"cell": {"a": 6.2, "b": 6.429, "c": 8.65, "alpha": 116.26, "beta": 93.67, "gamma": 99.36}, "sites": [["K", "1a", 0, 0, 0], ["Ta", "1b", 0, 0, 0.5], ["H", "2i", 0.4515, 0.5225, 0.7937], ["Cl", "2i", 0.0564, 0.7104, 0.2268], ["Cl", "2i", 0.1559, 0.8026, 0.6368], ["Cl", "2i", 0.3524, 0.2306, 0.5306], ["Cl", "2i", 0.5013, 0.7214, 0.9384]], "relaxed_in": "r²SCAN+rVV10", "starting_structure": "a calculated one from the Alexandria database"}, "ground_state": {"method": "r²SCAN+rVV10", "program": "dft", "energy_above_hull_meV_per_atom": 20, "magnetic_order": "none"}, "notes_on_the_results": {"notes": ["Every transition is moved up by 0.87 eV, which makes the least direct gap 4.11 eV, as in HSE06. The band gap in HSE06 is 4.06 eV, and without phonons nothing is absorbed between the two.", "The transition across r²SCAN+rVV10's least direct gap, at a point near k = (0.08, 0.48, −0.01), is weak: its Kane energy 2|p|²/m is 0.02 eV, as a mean over polarisations. The first transition at that point whose mean Kane energy is 1 eV or more lies 0.74 eV higher.", "The polarisations' onsets lie close together: their spread, from where one reaches 1 per μm to where all do, is 0.07 eV.", "Up to 11 eV, the mean ε₂, smoothed by 0.1 eV, has peaks of 6.7 at 4.9 eV, 0.35 at 6.3 eV, 2.7 at 7.9 eV and 3.9 at 9.4 eV.", "Spin–orbit coupling, which is left out, narrows the least direct gap by 0.08 eV, and may move the onsets by as much."]}, "run_times": {"this_property": ["HSE06 single point with band energies (12 atoms, 18 k-points, bands at 12 k-points): 18 s on 16 vCPUs (Intel Xeon).", "r²SCAN+rVV10 single point with independent-particle optics (12 atoms, 60 k-points, 101 bands, k·p interpolation between the k-points): 25 s on 16 vCPUs (Intel Xeon).", "r²SCAN+rVV10 single point with independent-particle optics (12 atoms, 60 k-points, 1 k-point for the optics, 30 empty bands): 16 s on 16 vCPUs (Intel Xeon).", "Together these used 16 vCPU-minutes."]}}